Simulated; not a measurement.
{"formula": "C22H40N4", "space_group": "P-1", "property": "effective masses", "method": {"name": "r²SCAN+rVV10 without spin–orbit coupling or phonons, as the bare bands' conductivity masses, averaged over each edge's carriers at 300 K", "program": "The DFT code and BoltzTraP2 26.3.1"}, "notes": ["A carrier's mass is the harmonic mean over directions.", "The distance to the next band is the least at one k-point, among the states within 0.1 eV of the edge.", "A density-of-states mass gives the effective density of states at 300 K, and can lie under the conductivity mass where a band isn't parabolic.", "Values are capped at 50 mₑ. A heavier mass is only rough, and the interpolation's noise can make it far too light.", "Coordinates of k are in the reciprocal axes of the conventional cell."], "caution": "The crystal's structure or ground state is in some doubt; see the notes after the results.", "values": {"electron_mass_mₑ": 11, "electron_masses_by_direction_mₑ": {"along a": 3.9, "at 2° from the normal to the ac plane": "over 50", "normal to the ab plane": "over 50"}, "electron_density_of_states_mass_mₑ": 11, "effective_density_of_conduction_states_at_300_K_per_cm3": 9e+20, "conduction_bottom_at": "zone-boundary point k = (0.5, 0.5, 0)", "distance_to_the_next_conduction_band_eV": 2.54, "hole_mass_mₑ": 33, "hole_masses_by_direction_mₑ": {"at 17° from [1−10]": 14, "at 6° from [110]": "over 50", "normal to the ab plane": "over 50"}, "hole_density_of_states_mass_mₑ": 16, "effective_density_of_valence_states_at_300_K_per_cm3": 1.6e+21, "valence_top_at": "near k = (0.3, −0.17, 0.33)", "distance_to_the_next_valence_band_eV": 0.27}, "structure": {"cell": {"a": 6.338, "b": 7.64, "c": 11.317, "alpha": 85.09, "beta": 76.1, "gamma": 73.85}, "sites": [["C", "2i", -0.0205, 0.3821, 0.2279], ["C", "2i", 0.0213, 0.8223, 0.3138], ["C", "2i", 0.0724, 0.9048, 0.1053], ["C", "2i", 0.1555, 0.9902, 0.8844], ["C", "2i", 0.1627, 0.7351, 0.4052], ["C", "2i", 0.1672, 0.3581, 0.1133], ["C", "2i", 0.2422, 0.4957, 0.7949], ["C", "2i", 0.2285, 0.8961, 0.9826], ["C", "2i", 0.3254, 0.8438, 0.416], ["C", "2i", 0.3846, 0.2278, 0.1339], ["C", "2i", 0.471, 0.7607, 0.5064], ["H", "2i", 0.0422, 0.7523, 0.7388], ["H", "2i", 0.068, 0.0359, 0.6597], ["H", "2i", 0.0294, 0.4384, 0.2996], ["H", "2i", 0.1113, 0.2466, 0.6821], ["H", "2i", 0.0511, 0.7238, 0.4945], ["H", "2i", 0.1144, 0.3063, 0.0409], ["H", "2i", 0.2248, 0.3602, 0.8273], ["H", "2i", 0.1969, 0.491, 0.0823], ["H", "2i", 0.2721, 0.9835, 0.7967], ["H", "2i", 0.2265, 0.9827, 0.4427], ["H", "2i", 0.2954, 0.5534, 0.8643], ["H", "2i", 0.2562, 0.5958, 0.3771], ["H", "2i", 0.3773, 0.4782, 0.7129], ["H", "2i", 0.3575, 0.0938, 0.1649], ["H", "2i", 0.3671, 0.7454, 0.5969], ["H", "2i", 0.4211, 0.3745, 0.5218], ["H", "2i", 0.4194, 0.1555, 0.4852], ["H", "2i", 0.4323, 0.8566, 0.3257], ["H", "2i", 0.4393, 0.2785, 0.2065], ["H", "2i", 0.472, 0.7355, 0.0563], ["N", "2i", 0.1616, 0.8159, 0.192], ["N", "2i", 0.4392, 0.7922, 0.976]], "relaxed_in": "r²SCAN+rVV10", "starting_structure": "a measured one from the Crystallography Open Database"}, "ground_state": {"method": "r²SCAN+rVV10", "program": "dft", "energy_above_hull_meV_per_atom": 94, "magnetic_order": "none"}, "notes_on_the_results": {"notes": ["Electrons, whose edge lies at the zone-boundary point k = (0.5, 0.5, 0): 3.85 mₑ along a, 100 at 2° from the normal to the ac plane and 130 normal to the ab plane, with a harmonic mean of 10.8. Their density-of-states mass, with all bands and valleys, is 10.9 mₑ. At the edge's own wavevector, the next band lies 2.54 eV higher. Among the states within 0.1 eV of the edge, that vertical distance is no smaller.", "Holes, whose edge lies at a point near k = (0.3, −0.17, 0.33): 14.1 mₑ at 17° from [1−10], 51 at 6° from [110] and 800 normal to the ab plane, with a harmonic mean of 32.7. Their density-of-states mass, with all bands and valleys, is 15.7 mₑ. At the edge's own wavevector, the next band lies 0.51 eV lower. Among the states within 0.1 eV of the edge, that vertical distance falls to about 0.27 eV.", "The remaining notes are on the crystal's structure and ground state.", "Its volume ends 8% smaller than in the measured structure from which it began. The calculation leaves out thermal and zero-point expansion.", "In our tests on crystals of molecules, so narrow a gap in r²SCAN+rVV10 was typically 25 to 40% narrower than HSE06's, which may itself be too narrow."], "on_the_method": {"known_error": "We have no test on crystals of molecules or on bands as narrow as its electrons' and holes', whose masses depend strongly on the functional, and whose real carriers often hop as small polarons."}}, "run_times": {"this_property": ["r²SCAN+rVV10 single point with band energies, 5 runs (66 atoms, 18 k-points): from 8 s (bands at 2 k-points) to 44 s (bands at 320 k-points) on 16 vCPUs, summing to 2.4 min.", "BoltzTraP2, band interpolation and Boltzmann transport (66 atoms, 3 bands, 245 irreducible k-points): 3 s on 4 vCPUs (AMD EPYC).", "Together these used 38 vCPU-minutes."]}}